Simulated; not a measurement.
{"series": "Capture at the (+1/0) level of Cd on a cation's site, in several hosts", "what_changes": "the host", "about": "These values are gathered from the members' own records, and the series may have further members that aren't given here. A pair of members is compared in the methods that have both. The methods disagree on it if two put it in opposite orders, each by more than any stated margin, and it's otherwise too close to tell if one is within that margin. Signs are counted likewise. A percentage is null where the mean size is within the margin. Agreement between methods doesn't show that they're right.", "quantities": [{"quantity": "the level above the valence band, in eV", "methods_and_checks": ["DFT, in supercells of 120 to 224 sites, with the screened hybrid HSE06, r²SCAN with 1/ε∞ of exact exchange (DD-r²SCAN), the middle-range hybrid HISS and plain r²SCAN. Each has its own band edges and its own curves, along the line between the two charges' minima. A small v is a vacancy. HSE06's levels passed their lab check, missing 55 measured ones, mostly in Si, Ge and GaN, by 0.13 eV on average (10% of the gap), while HISS's and r²SCAN's failed it. HSE06's differences within a host missed by 0.14 eV, nearly their own mean size, its only three in oxides were about 0.4 eV too shallow, and no gate oxide or silicon nitride was checked."], "members": [{"member": "Cd_In in bixbyite In₂O₃", "note": "It lies on site 2 of In's 2 kinds (6 O at a mean 2.19 Å in the crystal). Its own record has further notes. The search for starts, in HSE06 or r²SCAN, met a state well under its own lowest Cd_In(+1), at this charge or another, in which the host had rearranged further or another defect had formed. That state wasn't taken as a start.", "HSE06": 0.42, "DD-r²SCAN": 1.03, "HISS": 1.09, "r²SCAN": 0.01}, {"member": "Cd_Ti in tetragonal SrTiO₃", "note": "Its own record has further notes. It's outside the gap in r²SCAN.", "HSE06": 0.49, "DD-r²SCAN": 0.68, "r²SCAN": -0.01}, {"member": "Cd_Ga in β-Ga₂O₃", "note": "It lies on site 2 of Ga's 2 kinds (6 O at a mean 2.00 Å in the crystal).", "HSE06": 0.57, "HISS": 1.13, "r²SCAN": 0.05}, {"member": "Cd_Zr in monoclinic ZrO₂", "note": "Its own record has further notes.", "HSE06": 0.66, "DD-r²SCAN": 1.08, "HISS": 1.2, "r²SCAN": 0.08}, {"member": "Cd_Al in wurtzite AlN", "HSE06": 0.36, "HISS": 0.68, "r²SCAN": 0.03}, {"member": "Cd_Hf in monoclinic HfO₂", "note": "Its own record has further notes.", "HSE06": 0.63, "DD-r²SCAN": 1.12, "HISS": 1.16, "r²SCAN": 0.06}, {"member": "Cd_Si in β-Si₃N₄", "note": "Its own record has further notes. It's outside the gap in r²SCAN.", "HSE06": 0.19, "DD-r²SCAN": 0.4, "r²SCAN": -0.66}, {"member": "Cd_Mg in rock-salt MgO", "note": "It's outside the gap in r²SCAN.", "HSE06": 0.3, "DD-r²SCAN": 1.04, "HISS": 0.55, "r²SCAN": -0.05}, {"member": "Cd_Si in α-quartz SiO₂", "note": "Its own record has further notes. In Cd_Si(+1), Cd has left its site. In Cd_Si(0), Cd has left its site. Its +1 is a form that was reached from a neighbouring charge, 0.87 eV (11% of the gap) under the search's, and other members may have such a form uncounted. The search for starts, in HSE06 or r²SCAN, met a state well under its own lowest Cd_Si(+1), at this charge or another, in which the host had rearranged further or another defect had formed. That state wasn't taken as a start.", "HSE06": 1.38, "DD-r²SCAN": 3.22, "HISS": 2.06, "r²SCAN": 0.63}, {"member": "Cd_Al in α-Al₂O₃", "note": "Its own record has further notes.", "HSE06": 0.95, "DD-r²SCAN": 1.61, "HISS": 1.17, "r²SCAN": 0.52}]}, {"quantity": "the mean of the two charges' relaxation energies, in eV"}, {"quantity": "the classical barrier to capturing an electron, in eV, where the level is in the gap and the curves give one under 2.5", "methods_and_checks": ["DFT, in supercells of 120 to 224 sites, with the screened hybrid HSE06, r²SCAN with 1/ε∞ of exact exchange (DD-r²SCAN), the middle-range hybrid HISS and plain r²SCAN. Each has its own band edges and its own curves, along the line between the two charges' minima. A small v is a vacancy. These missed their lab check: half of 16 in HSE06 were 0.12 to 2.3 eV where the measured activation energy is under 0.09, so a high one doesn't show that the real capture is slow."], "members": [{"member": "Cd_In in bixbyite In₂O₃", "note": "It lies on site 2 of In's 2 kinds (6 O at a mean 2.19 Å in the crystal). Its own record has further notes. HSE06's, HISS's and r²SCAN's rest on an extended curve."}, {"member": "Cd_Ti in tetragonal SrTiO₃", "note": "Its own record has further notes."}, {"member": "Cd_Ga in β-Ga₂O₃", "note": "It lies on site 2 of Ga's 2 kinds (6 O at a mean 2.00 Å in the crystal). HSE06's is over 2.5. DD-r²SCAN's and HISS's rest on an extended curve."}, {"member": "Cd_Zr in monoclinic ZrO₂", "note": "Its own record has further notes."}, {"member": "Cd_Al in wurtzite AlN", "note": "HSE06's is over 2.5."}, {"member": "Cd_Hf in monoclinic HfO₂", "note": "Its own record has further notes. HSE06's is over 2.5."}, {"member": "Cd_Si in β-Si₃N₄", "note": "Its own record has further notes."}, {"member": "Cd_Mg in rock-salt MgO", "note": "HSE06's is over 2.5."}, {"member": "Cd_Si in α-quartz SiO₂", "note": "Its own record has further notes. In Cd_Si(+1), Cd has left its site. In Cd_Si(0), Cd has left its site. Its +1 is a form that was reached from a neighbouring charge, 0.87 eV (11% of the gap) under the search's, and other members may have such a form uncounted. HSE06's is over 2.5."}, {"member": "Cd_Al in α-Al₂O₃", "note": "Its own record has further notes. HSE06's is over 2.5."}]}, {"quantity": "the classical barrier to capturing a hole, in eV, where the level is in the gap and the curves give one under 2.5", "methods_and_checks": ["DFT, in supercells of 120 to 224 sites, with the screened hybrid HSE06, r²SCAN with 1/ε∞ of exact exchange (DD-r²SCAN), the middle-range hybrid HISS and plain r²SCAN. Each has its own band edges and its own curves, along the line between the two charges' minima. A small v is a vacancy. These missed their lab check: half of 16 in HSE06 were 0.12 to 2.3 eV where the measured activation energy is under 0.09, so a high one doesn't show that the real capture is slow."], "members": [{"member": "Cd_In in bixbyite In₂O₃", "note": "It lies on site 2 of In's 2 kinds (6 O at a mean 2.19 Å in the crystal). Its own record has further notes. HISS's and r²SCAN's rest on an extended curve. In DD-r²SCAN the carrier moves to other atoms on the way to the valence band, and the curves follow it.", "HSE06": 0.01, "DD-r²SCAN": 0.03, "HISS": 0.01, "r²SCAN": 0.08}, {"member": "Cd_Ti in tetragonal SrTiO₃", "note": "Its own record has further notes. HSE06's, DD-r²SCAN's and HISS's rest on an extended curve.", "DD-r²SCAN": 0.08, "HISS": 0.08}, {"member": "Cd_Ga in β-Ga₂O₃", "note": "It lies on site 2 of Ga's 2 kinds (6 O at a mean 2.00 Å in the crystal). In DD-r²SCAN and HISS the carrier moves to other atoms on the way to the valence band, and the curves follow it.", "HSE06": 0.0, "DD-r²SCAN": 0.08, "HISS": 0.01}, {"member": "Cd_Zr in monoclinic ZrO₂", "note": "Its own record has further notes. HSE06's, DD-r²SCAN's, HISS's and r²SCAN's rest on an extended curve.", "HSE06": 0.05, "DD-r²SCAN": 0.0, "HISS": 0.01}, {"member": "Cd_Al in wurtzite AlN", "note": "DD-r²SCAN's and HISS's rest on an extended curve.", "HSE06": 0.01, "DD-r²SCAN": 0.04, "HISS": 0.0, "r²SCAN": 0.08}, {"member": "Cd_Hf in monoclinic HfO₂", "note": "Its own record has further notes. HSE06's, DD-r²SCAN's, HISS's and r²SCAN's rest on an extended curve.", "HSE06": 0.04, "DD-r²SCAN": 0.0, "HISS": 0.01}, {"member": "Cd_Si in β-Si₃N₄", "note": "Its own record has further notes. DD-r²SCAN's and HISS's rest on an extended curve."}, {"member": "Cd_Mg in rock-salt MgO", "note": "DD-r²SCAN's rests on an extended curve.", "HSE06": 0.08, "DD-r²SCAN": 0.01, "HISS": 0.04}, {"member": "Cd_Si in α-quartz SiO₂", "note": "Its own record has further notes. In Cd_Si(+1), Cd has left its site. In Cd_Si(0), Cd has left its site. Its +1 is a form that was reached from a neighbouring charge, 0.87 eV (11% of the gap) under the search's, and other members may have such a form uncounted. DD-r²SCAN's, HISS's and r²SCAN's rest on an extended curve. In HSE06 the carrier moves to other atoms on the way to the valence band, and the curves follow it.", "HSE06": 0.03, "HISS": 0.06, "r²SCAN": 0.01}, {"member": "Cd_Al in α-Al₂O₃", "note": "Its own record has further notes.", "HSE06": 0.01, "HISS": 0.02, "r²SCAN": 0.01}]}]}